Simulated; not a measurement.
{"formula": "LaScSb", "space_group": "I4/mmm", "property": "surface energy and work function", "of": {"face": "(1 0 1)", "termination": "half a plane of Sc, with La at 0.77 Å beneath it as cut"}, "method": {"name": "r²SCAN+rVV10 on a slab", "program": "dft", "known_error": "In our r²SCAN tests on four faces of Fe and Ni, work functions were 0.25 to 1.0 eV too low, and Fe's mean surface energy matched measurement; other magnets' are untested."}, "notes": ["The slab was started in the crystal's magnetic order, and no other was tried at the face.", "The surface stress is rough: in our test on one face of a metal, it went from 0.8 to 1.9 N/m with the mesh and the thickness.", "The moments are sizes, for each element's outermost atoms, however deep those lie. Each is within a sphere whose radius is about 0.4 of its atom's shortest bond, so a change in that bond at the face changes the value by that alone.", "The cut leaves half of one plane on each side, and a face that ends in a whole plane can have very different values.", "The slab is bare and stoichiometric. A learned potential (PET-OMat) chose its cut and starting positions, from which r²SCAN+rVV10 relaxed it. A reconstruction may have been missed, and no other thickness was tried.", "The values leave out spin–orbit coupling.", "The remaining notes are on the crystal's structure and ground state.", "r²SCAN+rVV10 can give a metal moments that are too large, or that the real one lacks, and can choose the wrong order."], "caution": "Some of these results are doubtful; see the notes after them.", "structure": {"cell": {"a": 4.483, "c": 17.101}, "sites": [["La", "4e", 0, 0, 0.1767], ["Sc", "4c", 0, 0.5, 0], ["Sb", "4e", 0, 0, 0.3778]], "relaxed_in": "r²SCAN+rVV10", "starting_structure": "a calculated one from the Materials Project", "slab": {"atoms": 36, "thickness_A": 13.0, "surface_cell": {"a": 4.48, "b": 17.68, "gamma": 90.0}}}, "values": {"surface_energy_J_per_m2": 1.27, "work_function_eV": 2.91, "tensile_surface_stress_averaged_over_directions_N_per_m": 1.3, "outer_atoms_move_out_from_slab_middle_A": {"Sc": -0.12}, "moment_within_spheres_of_topmost_atoms_μB": {"Sc": 0.56, "La": 0.2}, "their_moment_within_spheres_in_the_crystal_μB": {"Sc": 0.66, "La": 0.33}}, "ground_state": {"method": "r²SCAN+rVV10", "program": "dft", "energy_above_hull_meV_per_atom": 0, "magnetic_order": "ferromagnetic"}, "notes_on_the_results": {"notes": ["The final run, on a finer mesh than the relaxation's, leaves forces of up to 0.13 eV/Å, so the moves are rough.", "The cut breaks 10.1 La–Sb (3.30 Å), 10.1 La–Sc (3.76 Å), 5.0 La–La (4.04 Å), 5.0 Sc–Sb (3.06 Å) and 5.0 Sc–Sc (3.17 Å) bonds per nm², for the two new faces together.", "Another cut of this face gives 1.2 J/m², as the mean of its two sides.", "Another cut of this face gives 1.24 J/m², as the mean of its two sides.", "The remaining notes are on the crystal's structure and ground state.", "Learned potentials relaxed some other structures of this formula and put them higher, and DFT didn't calculate them, so one may still be lower.", "Spin–orbit coupling takes the ground state's density of states at the Fermi level from 0.70 to 1.00 per eV per atom. So large a change may come from a sharp peak, and is then unreliable."]}, "run_times": {"this_property": ["The learned potential PET-OMat, first guess at the structure, which DFT may not use (6 atoms): 9 s on 4 vCPUs (Intel Xeon).", "The learned potential PET-OMat, screening and relaxations of candidate slabs, 3 runs (at most 96 atoms): from 29 s (1 face) to 2.7 min (12 faces) on 16 vCPUs, summing to 3.9 min.", "r²SCAN+rVV10 relaxation in a fixed cell, 6 runs (spin-polarised, cell with vacuum): from 42 s (12 atoms, 81 k-points, 5 steps) to 14 min (36 atoms, 18 k-points, 8 steps) on 16 vCPUs (AMD EPYC), summing to 42 min.", "r²SCAN+rVV10 single point, 9 runs (spin-polarised): from 29 s (12 atoms, 169 k-points, cell with vacuum) to 5.5 min (18 atoms, 78 k-points, cell with vacuum) on 16 vCPUs (AMD EPYC), summing to 21 min.", "r²SCAN+rVV10 single point, 2 runs (spin-polarised, cell with vacuum): 7.0 min (36 atoms, 52 k-points) and 9.2 min (18 atoms, 65 k-points) on 16 vCPUs (AMD EPYC).", "Together these used 22 vCPU-hours.", "These runs were for 6 cuts of its faces together."]}}